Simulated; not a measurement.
{"formula": "Ti2GaC", "space_group": "P6_3/mmc", "property": "dilute substitutional solute", "of": {"solute": "Au"}, "method": {"name": "r²SCAN supercell, relaxed in a fixed cell and corrected for its strain", "program": "dft", "known_error": "In pure non-magnetic metals, plain r²SCAN missed 22 measured heats of solution by 0.13 eV on average and up to 0.5, 32 changes of volume by 0.6 Å³ and up to 3.8, with transition metals' the worst, and 18 bindings with a vacancy by 0.07 eV and up to 0.2, and all three heats at saturation were 0.3 to 0.7 eV too high; no compound was checked."}, "notes": ["One atom of Au took the place of one of Ga or Ti or C in a supercell of 96 atoms that repeats every 10.6 Å, and the atoms were relaxed in the fixed cell. Each of three unlike sites was calculated."], "caution": "Some of these results are doubtful; see the notes after them.", "values": {"replaces": "Ga", "heat_of_solution_from_its_element_eV": -0.16, "chemical_potential_of_the_replaced_atom_for_that_heat_from_its_element_eV": -0.89, "heat_of_solution_at_saturation_eV": 0.44, "change_of_volume_Å3_per_solute_atom": 0.6}, "structure": {"cell": {"a": 3.068, "c": 13.357}, "sites": [["Ti", "4f", "1/3", "2/3", 0.5855], ["Ga", "2c", "1/3", "2/3", 0.25], ["C", "2a", 0, 0, 0]], "relaxed_in": "r²SCAN", "starting_structure": "a calculated one from the Materials Project"}, "ground_state": {"method": "r²SCAN", "program": "dft", "energy_above_hull_meV_per_atom": 0, "magnetic_order": "none"}, "notes_on_the_results": {"notes": ["Its heat of solution on Ga is −0.16 eV, counted from fcc Au (space group Fm-3m), so dissolving it gives off heat. That is for the growth of the host that favours the solute most, with a chemical potential, counted from the element at 0 K, of −0.89 eV for Ga, in equilibrium with solid Ti₃GaC₂ (structure by analogy) and solid Ti₃GaC from OQMD. The heat would be 2.55 eV on Ti and 4.47 eV on C, in the growth that favours each. So those differences needn't be site preferences. The Au prefers the site of Ga to that of Ti by 3.41 eV where the host is grown poorest in Ga, the site of Ga to that of Ti by 2.00 eV where it is poorest in Ti, and the site of Ga to that of Ti by 3.25 eV where it is poorest in C. At saturation the heat on Ga is 0.44 eV, with chemical potentials, counted from the elements at 0 K, of −0.48 eV for Au and −0.77 eV for Ga, in equilibrium with solid TiAu₂ from the Materials Project, solid Ti₃GaC₂ (structure by analogy) and solid Ti₃AuC from Alexandria. That heat depends on how stable solid Ti₃GaC₂ and solid Ti₃AuC really are, for which only a predicted structure was used. The higher the heat at saturation, the less dissolves.", "With the Au on Ga, relaxing moves the nearest atoms: 6 Ti by 0.01 Å outwards; 6 Ga by 0.02 Å inwards. The Au stays on the site, and as nearest neighbours has 6 Ti at 2.83 Å and 6 Ga at 3.05 Å. By the cell's stress and the host's bulk modulus, each atom of Au would swell the crystal by 0.6 Å³, or 4% of a mean atom's volume. This state has no moments, and no run started with one on the solute.", "On Ti the Au would change the volume by +0.4 Å³, and has 3 C at 2.42 Å and 3 Ga at 2.69 Å. On C it would change the volume by +18.6 Å³, ends 1.23 Å off the site, and has 3 Ti at 2.32 Å.", "No site between the atoms was calculated. Each cell was relaxed again after the Au had been pushed 0.3 Å off its place, so that no symmetry could hold it. That lowered the cell's energy by 0.64 eV for the lone Au on C, and the results above are for that form. A lower form may still have been missed. Zero-point motion and the entropy of vibrations are left out."]}, "run_times": {"this_property": ["Choice of a supercell: 2 s on 16 vCPUs (Intel Xeon).", "r²SCAN single point, 3 runs (8 atoms, 2,160 k-points): 14 to 18 s each on 4 vCPUs (AMD EPYC), summing to 49 s.", "r²SCAN single point, 8 runs (96 atoms): from 82 s (18 k-points, spin-polarised) to 14 min (180 k-points) on 16 vCPUs (AMD EPYC), summing to 34 min.", "r²SCAN relaxation in a fixed cell, 10 runs (96 atoms, 18 k-points): from 49 s (4 steps) to 4.7 min (9 steps) on 16 vCPUs (AMD EPYC), summing to 21 min.", "Together these used 15 vCPU-hours.", "Its runs, timed or not, include those on the perfect crystal, but not any shared ones behind its elements' energies and its competing phases."]}}